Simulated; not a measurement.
{"title": "The residual resistivity of CoSi2 (fluorite) with a long-range order of 0.74", "composition, at.%": {"Co": 33.3, "Si": 66.7}, "the perfect crystal": "CoSi2 (fluorite), Fm-3m (225)", "series": ["The residual resistivity of CoSi2 (fluorite) as it loses its order", "The residual resistivity of silicides with a long-range order of about 0.75"], "method": "The Kubo–Greenwood formula, summed by our own script on the levels and velocities of plane-wave PAW DFT in VASP 6.6.1, in PBEsol, r²SCAN and LDA, all on structures that PBEsol relaxed at 400 eV on 2×2×2 k-points. Each method keeps one self-consistent run on each cell, on 8 other inequivalent k-points, at 400 eV, with a Gaussian smearing of 0.1 eV and the PBE PAW datasets Si and Co. The moments are collinear. In each cell's first start they were parallel, but free to turn over. Each spin's resistivity is fitted alone, and the two are combined in parallel, as if no spin flipped. PBEsol comes first, since r²SCAN tends to overestimate metals' moments. Since weak moments are easily lost, that start's charge first settled without spin, and moments of 0.8 μB on each Co then had 20 steps of plain mixing, before Pulay's. The atoms' relaxation lacked that care, and may have had smaller moments or none. In r²SCAN, each cell also had a second start, without that care, from the moments that its relaxation ended with, any reversed ones included. That run is the one given wherever it ended over 0.01 eV lower, which was for 1 cell in r²SCAN (by 0.07 eV). No other magnetic order was tried. The perfect crystal was run without spin. A periodic cell conducts perfectly by itself, so each one's conductivity, as a mean over directions, was summed with an added scattering rate η of 0.1 to 0.5 eV (a Lorentzian's half width), and fitted to 1/(ρ + aη) + cη. The result is the cells' mean ρ, and the extrapolation is our own. The atoms are at rest, so it leaves out phonons, as well as grain boundaries, surfaces, spin–orbit coupling and localisation beyond the cell.", "structures found by": "Three supercells of different shapes each had 69 Co and 138 Si sites. In each, 12 random atoms of each element swapped places. The long-range order is 1 less the shares of each element's sites that hold the other, so that 0 is random. Each cell was shaken and relaxed on the learned potential PET-MAD, and PBEsol then relaxed its atoms and its cell. The disorder is frozen in, and wasn't annealed. We didn't calculate whether the crystal would hold so much, or would hold it in this form, so a real film may instead have other defects, clusters or a second phase.", "our tests": "We compared about 680 of our results with about 3 defects for each 100 sites, in PBEsol, with the dilute limit by another method and program, which they needn't match exactly. In hosts with ample carriers, about 530 defects with no spin gave a median of 0.99 times that limit, with four fifths between 0.78 and 1.22 times, and all between 0.3 and 2.5. Another 70 weak scatterers, whose limit is under 5 µΩ·cm, gave 0.8 to 2.3 times, and 34 that were run with spin 0.2 to 1.9. In semimetals and other hosts with few carriers, 46 gave 0.1 to 3.3 times. That leaves out the cases that we call unresolved and ten whose guests lay in another place, and no larger amount was compared. The functionals share these errors, so their spread is no bound on them.", "lab check": "This method narrowly passed its lab check on crystals. r²SCAN (or PBEsol, for three with moments) was off by a factor of 1.32 on average, where our limit for passing is 1.35, against the measured residual resistivities of 21 crystals with 2 to 26% of vacancies or solutes. It gave 0.6 to 1.3 times the measured value, but 3.5 times for one nitride whose perfect crystal is unstable. It put in the right order all ten pairs that differ only in amount, and whose measured values differ by over 20%. None had interstitials or exchanged atoms, and none was of NiAl, TiN, Ru, Mo, Rh or Ir.", "doubts": ["Some of these results are doubtful; see the notes after them."], "results": {"PBEsol": {"the residual resistivity, in µΩ·cm": 154, "the same from each cell alone, µΩ·cm": [169, 149, 144], "the same from η of 0.2 to 0.6 eV, µΩ·cm": 154, "the same for each spin alone, along the starting moments and against them, as a mean over the cells with spin, µΩ·cm": [270, 360], "the same for the perfect crystal, which should give zero, µΩ·cm": 0.4, "states at the Fermi level, per eV and atom": 0.42, "the perfect crystal's states there": 0.34, "energy over the perfect crystal, eV per atom": 0.199, "mean and largest size of an atom's moment, μB": [0.05, 1.32], "each cell's net moment and the sum of its atoms' moments' sizes, μB": [[9.4, 9.7], [10.9, 11.2], [7.2, 7.4]]}, "r²SCAN": {"the residual resistivity, in µΩ·cm": 157, "the same from each cell alone, µΩ·cm": [184, 152, 136], "the same from η of 0.2 to 0.6 eV, µΩ·cm": 158, "the same for each spin alone, along the starting moments and against them, as a mean over the cells with spin, µΩ·cm": [260, 400], "the same for the perfect crystal, which should give zero, µΩ·cm": 0.3, "states at the Fermi level, per eV and atom": 0.32, "the perfect crystal's states there": 0.31, "energy over the perfect crystal, eV per atom": 0.199, "mean and largest size of an atom's moment, μB": [0.12, 1.95], "each cell's net moment and the sum of its atoms' moments' sizes, μB": [[7.5, 25.9], [23.6, 24.9], [22.3, 24.0]]}, "LDA": {"the residual resistivity, in µΩ·cm": 156, "the same from each cell alone, µΩ·cm": [174, 150, 144], "the same from η of 0.2 to 0.6 eV, µΩ·cm": 155, "the same for each spin alone, along the starting moments and against them, as a mean over the cells with spin, µΩ·cm": [300, 330], "the same for the perfect crystal, which should give zero, µΩ·cm": 0.4, "states at the Fermi level, per eV and atom": 0.43, "the perfect crystal's states there": 0.34, "energy over the perfect crystal, eV per atom": 0.206, "mean and largest size of an atom's moment, μB": [0.02, 0.98], "each cell's net moment and the sum of its atoms' moments' sizes, μB": [[6.4, 6.6]]}}, "the methods' range, as % of their mean": 2, "each element's rough share of the states at the Fermi level within the atoms' spheres, in PBEsol, %": {"Co": 83, "Si": 17}, "the relaxed cells, in PBEsol": {"density, g/cm³": 4.94, "the perfect crystal's density, g/cm³": 5.09, "swelling over the perfect crystal with as many sites, % by volume (unsure by 0.5 points or more)": 3.1, "the largest principal strain of any cell against the perfect crystal, at equal volumes, % (unsure by up to 2 points)": 1.3, "rms move of the atoms from their sites, Å": 0.18, "shortest and typical distance from an atom of the first element to the nearest of the second, Å": {"Co–Co": [2.23, 2.46], "Co–Si": [2.13, 2.25], "Si–Si": [2.34, 2.52]}}, "the first cell": {"vectors, Å": [[5.375, -7.976, 8.088], [-10.863, -7.994, -2.639], [8.133, -7.907, -10.761]], "atoms, Å": [["Si", 1.04, -14.68, -9.34], ["Si", 4.03, -11.95, -6.58], ["Si", 2.61, -13.35, -10.71], ["Si", 4.21, -11.8, -9.78], ["Si", 6.74, -9.24, -6.73], ["Si", 6.8, -9.18, -9.41], ["Si", -1.53, -14.56, -9.35], ["Si", 1.18, -17.36, -6.53], ["Si", 3.94, -14.67, -4.05], ["Si", 2.62, -16.03, -8.06], ["Si", 4.06, -14.61, -6.65], ["Si", 6.88, -11.9, -4.07], ["Si", 5.47, -13.12, -8.13], ["Si", 6.88, -11.82, -6.63], ["Si", -1.45, -17.25, -6.66], ["Si", -1.51, -17.25, -9.29], ["Si", 1.18, -14.62, -6.59], ["Si", 4.03, -17.22, -3.97], ["Si", 6.89, -14.67, -1.26], ["Si", 6.92, -14.6, -4.1], ["Si", 9.48, -11.93, -1.31], ["Si", 9.49, -11.9, -3.97], ["Si", 1.32, -17.25, -3.93], ["Si", 6.7, -17.17, -1.44], ["Si", 4.05, -6.61, -6.74], ["Si", 9.49, -14.56, -1.36], ["Si", 1.27, -19.89, -3.93], ["Si", 4.05, -17.38, -1.27], ["Si", 1.2, -9.23, -6.63], ["Si", -1.45, -14.64, -6.64], ["Si", 1.29, -11.96, -4.01], ["Si", 1.2, -12.04, -6.63], ["Si", 3.92, -9.36, -4.09], ["Si", 2.68, -10.74, -8.19], ["Si", 4.1, -9.23, -6.7], ["Si", -4.08, -14.5, -6.76], ["Si", -4.16, -14.56, -9.39], ["Si", -1.44, -11.94, -6.7], ["Si", 1.3, -14.62, -4.0], ["Si", 4.01, -11.92, -1.25], ["Si", 3.95, -11.94, -4.05], ["Si", 6.72, -9.31, -1.33], ["Si", 6.79, -9.32, -4.09], ["Si", -1.34, -14.52, -4.04], ["Si", 1.41, -17.35, -1.34], ["Si", 4.19, -14.73, 1.47], ["Si", 3.99, -14.68, -1.23], ["Si", 6.8, -11.96, 1.4], ["Si", 5.44, -13.29, -2.68], ["Si", 6.85, -11.89, -1.23], ["Si", -1.31, -17.39, -1.05], ["Si", -1.32, -17.36, -4.01], ["Si", 1.32, -14.6, -1.41], ["Si", 6.79, -14.58, 1.36], ["Si", -6.8, -11.82, -6.65], ["Si", 9.47, -11.95, 1.34], ["Si", -4.02, -9.36, -6.55], ["Si", -4.14, -11.92, -6.69], ["Si", -1.3, -9.3, -4.01], ["Si", 1.33, -6.62, -4.03], ["Si", -1.4, -11.93, -4.0], ["Si", 1.32, -9.26, -1.29], ["Si", 1.33, -9.3, -3.98], ["Si", 3.91, -6.53, -1.26], ["Si", 3.93, -6.5, -4.19], ["Si", -4.12, -11.9, -4.0], ["Si", -2.69, -15.97, -2.52], ["Si", -1.36, -14.43, -1.23], ["Si", 1.04, -11.69, 1.65], ["Si", 1.23, -11.87, -1.38], ["Si", 3.99, -9.26, 1.38], ["Si", 3.94, -9.32, -1.26], ["Si", -4.23, -14.56, -1.18], ["Si", 5.3, -7.91, -2.74], ["Si", -4.11, -14.51, -3.97], ["Si", -1.41, -11.89, -1.28], ["Si", 0.07, -15.81, 0.22], ["Si", 1.36, -14.53, 1.95], ["Si", 4.06, -11.92, 4.01], ["Si", 2.54, -13.25, 0.25], ["Si", 4.17, -11.87, 1.43], ["Si", 6.83, -9.3, 4.07], ["Si", 6.64, -9.37, 1.46], ["Si", -1.61, -14.59, 1.46], ["Si", -6.94, -9.37, -4.11], ["Si", -3.97, -9.19, -4.04], ["Si", -1.26, -6.59, -1.39], ["Si", -1.37, -6.63, -4.0], ["Si", 1.34, -3.99, -1.39], ["Si", -4.04, -11.99, -1.43], ["Si", -1.28, -9.34, 1.37], ["Si", -1.3, -9.25, -1.38], ["Si", 1.37, -6.63, 1.41], ["Si", 1.36, -6.63, -1.37], ["Si", -6.98, -12.07, -1.42], ["Si", -6.79, -11.95, -4.03], ["Si", -3.9, -9.29, -1.32], ["Si", 1.46, -9.19, 3.85], ["Si", 4.04, -6.64, 4.05], ["Si", 4.06, -6.66, 1.38], ["Si", -3.98, -12.05, 1.56], ["Si", -1.44, -14.56, 4.05], ["Si", 4.09, -9.26, 6.64], ["Si", 4.1, -9.3, 4.05], ["Si", -4.15, -14.63, 4.14], ["Si", -4.19, -14.65, 1.44], ["Si", -1.49, -11.99, 4.02], ["Si", -9.56, -9.29, -3.99], ["Si", -7.09, -6.72, -1.25], ["Si", -7.07, -9.35, -1.33], ["Si", 4.13, -14.66, -9.42], ["Si", -5.49, -7.98, -2.57], ["Si", -3.82, -6.5, -1.48], ["Si", -1.14, -3.85, 1.2], ["Si", -1.33, -3.94, -1.4], ["Si", -9.63, -9.39, -1.34], ["Si", -5.47, -10.63, 0.06], ["Si", -3.86, -9.32, 1.34], ["Si", 6.92, -14.56, -6.67], ["Si", -1.24, -6.71, 1.23], ["Si", 9.48, -11.91, -6.77], ["Si", 1.03, -17.31, -9.36], ["Si", 3.98, -19.88, -6.6], ["Si", 6.72, -17.19, -4.03], ["Si", -1.41, -9.23, 4.02], ["Si", 9.53, -14.55, -4.06], ["Si", 1.31, -19.92, -6.59], ["Si", -6.88, -12.05, 1.53], ["Si", 4.09, -17.29, -6.54], ["Si", 6.73, -19.83, -4.09], ["Si", 4.19, -9.17, -9.52], ["Si", 0.2, -10.72, 5.29], ["Si", 9.6, -17.19, -4.01], ["Si", 12.12, -14.57, -1.33], ["Si", 12.17, -14.54, -4.02], ["Si", 3.96, -19.92, -3.89], ["Si", -1.49, -14.56, -12.06], ["Si", 0.93, -12.02, -9.41], ["Co", -0.2, -15.98, -10.7], ["Co", 5.58, -10.47, -10.81], ["Co", -0.08, -18.6, -7.96], ["Co", 8.1, -10.56, -8.03], ["Co", 2.66, -18.54, -5.27], ["Co", 5.44, -15.82, -5.35], ["Co", 8.18, -13.2, -5.37], ["Co", 5.43, -18.53, -2.75], ["Co", 8.14, -15.93, -2.71], ["Co", 1.33, -19.9, -1.23], ["Co", 10.81, -13.23, -2.66], ["Co", -2.81, -13.28, -10.73], ["Co", -1.47, -11.91, -9.38], ["Co", -2.83, -15.92, -7.98], ["Co", -0.1, -13.36, -7.95], ["Co", 5.38, -7.95, -8.05], ["Co", -0.1, -15.96, -5.27], ["Co", 2.67, -13.32, -5.39], ["Co", 5.38, -10.64, -5.33], ["Co", -0.06, -18.55, -2.58], ["Co", 2.69, -15.9, -2.61], ["Co", 8.06, -10.57, -2.64], ["Co", 5.43, -15.92, -0.03], ["Co", 8.12, -13.27, -0.01], ["Co", -5.49, -13.25, -8.01], ["Co", -2.76, -10.56, -7.94], ["Co", -1.32, -9.3, -6.73], ["Co", -2.79, -13.29, -5.31], ["Co", -0.01, -10.66, -5.35], ["Co", 2.68, -8.0, -5.41], ["Co", -0.04, -13.28, -2.65], ["Co", 2.71, -10.68, -2.64], ["Co", 5.4, -10.59, -0.02], ["Co", 5.42, -13.28, 2.69], ["Co", 1.38, -3.97, -4.04], ["Co", 8.07, -10.62, 2.69], ["Co", -1.32, -17.14, 1.34], ["Co", -4.22, -6.7, -3.83], ["Co", -5.42, -10.58, -5.26], ["Co", -2.57, -8.01, -5.37], ["Co", -5.48, -13.31, -2.65], ["Co", -2.73, -10.6, -2.68], ["Co", 0.03, -7.95, -2.69], ["Co", 2.72, -5.29, -2.73], ["Co", -2.82, -13.27, 0.01], ["Co", -1.44, -11.89, 1.37], ["Co", -0.02, -10.61, -0.03], ["Co", 1.35, -9.27, 1.38], ["Co", 2.7, -7.93, 0.01], ["Co", -2.83, -15.92, 2.8], ["Co", -4.27, -4.15, -1.28], ["Co", -0.26, -13.27, 2.67], ["Co", 1.33, -12.09, 4.0], ["Co", 2.76, -10.63, 2.68], ["Co", 5.4, -7.97, 2.71], ["Co", 5.43, -10.63, 5.35], ["Co", -8.22, -10.67, -2.69], ["Co", -2.55, -5.22, -2.73], ["Co", -2.68, -7.93, -0.03], ["Co", 0.05, -5.32, -0.01], ["Co", 1.35, -4.0, 1.37], ["Co", -5.46, -13.28, 2.78], ["Co", -2.76, -10.56, 2.8], ["Co", -0.07, -7.94, 2.7], ["Co", 1.38, -6.62, 4.0], ["Co", 2.76, -5.29, 2.71], ["Co", -2.77, -13.29, 5.47], ["Co", 2.7, -7.97, 5.34], ["Co", 13.48, -15.86, -2.69]]}, "notes_on_the_results": {"doubts": ["Its moments are collinear, in the lowest order of one or two starts, and its electrons' spins never flip. Unaligned moments or spin–orbit coupling could raise the value. r²SCAN tends to overestimate metals' moments.", "A relaxation stopped early, with forces of up to 0.14 eV/Å and pressures of up to 0.4 GPa."]}, "run_times": ["relaxations with the learned potential PET-MAD, and not DFT, 4 runs (207 atoms): 48 to 114 s each on 4 vCPUs (AMD EPYC).", "PBEsol test for moments, in VASP, 4 runs (207 atoms): 2,095 to 2,676 s each on 32 vCPUs (AMD EPYC).", "PBEsol relaxation, in VASP, 10 runs (207 atoms): 724 to 12,048 s each on 32 vCPUs (AMD EPYC, Intel Xeon).", "r²SCAN single point with optical matrix elements, in VASP, 9 runs (207 atoms): 1,661 to 30,690 s each on 32 vCPUs (AMD EPYC, Intel Xeon).", "PBEsol single point with optical matrix elements, in VASP, 6 runs (207 atoms): 1,045 to 9,418 s each on 32 vCPUs (AMD EPYC, Intel Xeon).", "LDA single point with optical matrix elements, in VASP, 6 runs (207 atoms): 1,240 to 8,571 s each on 32 vCPUs (AMD EPYC, Intel Xeon)."]}